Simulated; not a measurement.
{"formula": "ScB4", "space_group": "P4/mbm", "property": "shifts of the vibrations at Γ with pressure", "method": {"name": "harmonic modes at Γ, from force constants by perturbation theory in r²SCAN, in cells with 2% less and more volume, with the shape and atoms relaxed", "program": "The DFT code, with our own scripts for the modes and their slopes", "known_error": "In our only test on a metal, Sb, the slope was nearly twice the measured one, while in 14 insulators without moments, half of 62 measured slopes, all under 10 cm⁻¹ per GPa, were met within 0.4."}, "notes": ["A Grüneisen parameter is −d ln ν/d ln V, and a slope is that times the frequency over the bulk modulus, both at zero pressure and 0 K.", "In our tests, two codes' Grüneisen parameters differed by up to 0.15 for lines above 170 cm⁻¹, and mostly by up to 0.4 for those from 90 to 150, and none under 90 was compared. For a line near 90 cm⁻¹ that pressure softens fast, they were −5.9 and −4.4.", "In our tests on 20 non-magnetic metals in r²SCAN, 1.5 times the k-points along each axis changed the highest line's Grüneisen parameter by 3% or less in 18, and by 10 and 14% in the other two.", "The k-points can move a metal's low modes far: in our tests a denser mesh raised one by half in one metal, and made a large imaginary one real in another."], "caution": "Some of these results are doubtful; see the notes after them.", "values": {"highest_mode_slope_cm-1_per_GPa": 9.5, "highest_mode_gruneisen_parameter": 1.25, "least_gruneisen_parameter_of_modes_from_50_cm-1": -0.11, "modes": [{"frequency_cm-1": 131, "symmetry": "B1u", "allowed_in": "neither Raman nor infrared", "gruneisen_parameter": 3.6, "slope_cm-1_per_GPa": 2.6, "kinetic_energy_and_motion": "Sc 95%"}, {"frequency_cm-1": 137, "symmetry": "Eg", "allowed_in": "Raman", "gruneisen_parameter": 3.6, "slope_cm-1_per_GPa": 2.8, "kinetic_energy_and_motion": "Sc 99%"}, {"frequency_cm-1": 150, "symmetry": "A1g", "allowed_in": "Raman", "gruneisen_parameter": 1.9, "slope_cm-1_per_GPa": 1.5, "kinetic_energy_and_motion": "Sc 100%"}, {"frequency_cm-1": 164, "symmetry": "Eu", "allowed_in": "infrared", "gruneisen_parameter": 1.9, "slope_cm-1_per_GPa": 1.7, "kinetic_energy_and_motion": "Sc 84%, B 16%"}, {"frequency_cm-1": 169, "symmetry": "B1g", "allowed_in": "Raman", "gruneisen_parameter": 2.8, "slope_cm-1_per_GPa": 2.6, "kinetic_energy_and_motion": "Sc 100%"}, {"frequency_cm-1": 175, "symmetry": "B2g", "allowed_in": "Raman", "gruneisen_parameter": 2.29, "slope_cm-1_per_GPa": 2.2, "kinetic_energy_and_motion": "Sc 100%"}, {"frequency_cm-1": 197, "symmetry": "A2g", "allowed_in": "neither Raman nor infrared", "gruneisen_parameter": 2.47, "slope_cm-1_per_GPa": 2.7, "kinetic_energy_and_motion": "Sc 98%"}, {"frequency_cm-1": 223, "symmetry": "A2u", "allowed_in": "infrared", "gruneisen_parameter": 2.67, "slope_cm-1_per_GPa": 3.3, "kinetic_energy_and_motion": "B 54%, Sc 46%"}, {"frequency_cm-1": 251, "symmetry": "Eu", "allowed_in": "infrared", "gruneisen_parameter": 2.25, "slope_cm-1_per_GPa": 3.1, "kinetic_energy_and_motion": "Sc 59%, B 41%"}, {"frequency_cm-1": 254, "symmetry": "A1u", "allowed_in": "neither Raman nor infrared", "gruneisen_parameter": 1.13, "slope_cm-1_per_GPa": 1.6, "kinetic_energy_and_motion": "B 100%"}, {"frequency_cm-1": 305, "symmetry": "B1u", "allowed_in": "neither Raman nor infrared", "gruneisen_parameter": 0.34, "slope_cm-1_per_GPa": 0.6, "kinetic_energy_and_motion": "B 95%"}, {"frequency_cm-1": 315, "symmetry": "Eu", "allowed_in": "infrared", "gruneisen_parameter": 0.79, "slope_cm-1_per_GPa": 1.4, "kinetic_energy_and_motion": "B 94%"}, {"frequency_cm-1": 328, "symmetry": "Eg", "allowed_in": "Raman", "gruneisen_parameter": -0.11, "slope_cm-1_per_GPa": -0.2, "kinetic_energy_and_motion": "B 100%"}, {"frequency_cm-1": 359, "symmetry": "A2u", "allowed_in": "infrared", "gruneisen_parameter": 0.01, "slope_cm-1_per_GPa": 0.0, "kinetic_energy_and_motion": "B 97%"}, {"frequency_cm-1": 417, "symmetry": "A2g", "allowed_in": "neither Raman nor infrared", "gruneisen_parameter": 0.49, "slope_cm-1_per_GPa": 1.1, "kinetic_energy_and_motion": "B 99%"}, {"frequency_cm-1": 515, "symmetry": "Eg", "allowed_in": "Raman", "gruneisen_parameter": 0.15, "slope_cm-1_per_GPa": 0.4, "kinetic_energy_and_motion": "B 100%"}, {"frequency_cm-1": 522, "symmetry": "A1g", "allowed_in": "Raman", "gruneisen_parameter": 0.44, "slope_cm-1_per_GPa": 1.3, "kinetic_energy_and_motion": "B 100%"}, {"frequency_cm-1": 530, "symmetry": "Eu", "allowed_in": "infrared", "gruneisen_parameter": 0.98, "slope_cm-1_per_GPa": 2.8, "kinetic_energy_and_motion": "B 100%"}, {"frequency_cm-1": 555, "symmetry": "Eg", "allowed_in": "Raman", "gruneisen_parameter": 0.07, "slope_cm-1_per_GPa": 0.2, "kinetic_energy_and_motion": "B 100%"}, {"frequency_cm-1": 556, "symmetry": "Eu", "allowed_in": "infrared", "gruneisen_parameter": 1.04, "slope_cm-1_per_GPa": 3.2, "kinetic_energy_and_motion": "B 100%"}, {"frequency_cm-1": 605, "symmetry": "B2u", "allowed_in": "neither Raman nor infrared", "gruneisen_parameter": 1.02, "slope_cm-1_per_GPa": 3.4, "kinetic_energy_and_motion": "B 100%"}, {"frequency_cm-1": 612, "symmetry": "B1u", "allowed_in": "neither Raman nor infrared", "gruneisen_parameter": 0.9, "slope_cm-1_per_GPa": 3.0, "kinetic_energy_and_motion": "B 100%"}, {"frequency_cm-1": 618, "symmetry": "Eu", "allowed_in": "infrared", "gruneisen_parameter": 1.02, "slope_cm-1_per_GPa": 3.5, "kinetic_energy_and_motion": "B 100%"}, {"frequency_cm-1": 624, "symmetry": "B1g", "allowed_in": "Raman", "gruneisen_parameter": 0.84, "slope_cm-1_per_GPa": 2.9, "kinetic_energy_and_motion": "B 100%"}, {"frequency_cm-1": 674, "symmetry": "B2g", "allowed_in": "Raman", "gruneisen_parameter": 0.79, "slope_cm-1_per_GPa": 2.9, "kinetic_energy_and_motion": "B 100%; stretches B–B"}, {"frequency_cm-1": 703, "symmetry": "B1g", "allowed_in": "Raman", "gruneisen_parameter": 0.63, "slope_cm-1_per_GPa": 2.4, "kinetic_energy_and_motion": "B 100%"}, {"frequency_cm-1": 728, "symmetry": "A2g", "allowed_in": "neither Raman nor infrared", "gruneisen_parameter": 0.57, "slope_cm-1_per_GPa": 2.3, "kinetic_energy_and_motion": "B 100%"}, {"frequency_cm-1": 735, "symmetry": "Eu", "allowed_in": "infrared", "gruneisen_parameter": 0.97, "slope_cm-1_per_GPa": 3.9, "kinetic_energy_and_motion": "B 100%"}, {"frequency_cm-1": 759, "symmetry": "Eg", "allowed_in": "Raman", "gruneisen_parameter": 1.06, "slope_cm-1_per_GPa": 4.4, "kinetic_energy_and_motion": "B 100%; stretches B–B"}, {"frequency_cm-1": 770, "symmetry": "Eg", "allowed_in": "Raman", "gruneisen_parameter": 1.04, "slope_cm-1_per_GPa": 4.4, "kinetic_energy_and_motion": "B 100%; stretches B–B"}, {"frequency_cm-1": 859, "symmetry": "B2g", "allowed_in": "Raman", "gruneisen_parameter": 1.12, "slope_cm-1_per_GPa": 5.3, "kinetic_energy_and_motion": "B 100%; stretches B–B"}, {"frequency_cm-1": 873, "symmetry": "A1g", "allowed_in": "Raman", "gruneisen_parameter": 1.08, "slope_cm-1_per_GPa": 5.2, "kinetic_energy_and_motion": "B 100%; stretches B–B"}, {"frequency_cm-1": 950, "symmetry": "A1u", "allowed_in": "neither Raman nor infrared", "gruneisen_parameter": 0.97, "slope_cm-1_per_GPa": 5.1, "kinetic_energy_and_motion": "B 100%; stretches B–B"}, {"frequency_cm-1": 958, "symmetry": "A2u", "allowed_in": "infrared", "gruneisen_parameter": 0.93, "slope_cm-1_per_GPa": 4.9, "kinetic_energy_and_motion": "B 100%; stretches B–B"}, {"frequency_cm-1": 1050, "symmetry": "Eu", "allowed_in": "infrared", "gruneisen_parameter": 1.23, "slope_cm-1_per_GPa": 7.1, "kinetic_energy_and_motion": "B 100%; stretches B–B"}, {"frequency_cm-1": 1077, "symmetry": "B2g", "allowed_in": "Raman", "gruneisen_parameter": 1.37, "slope_cm-1_per_GPa": 8.1, "kinetic_energy_and_motion": "B 100%; stretches B–B"}, {"frequency_cm-1": 1079, "symmetry": "B1g", "allowed_in": "Raman", "gruneisen_parameter": 1.28, "slope_cm-1_per_GPa": 7.6, "kinetic_energy_and_motion": "B 100%; stretches B–B"}, {"frequency_cm-1": 1088, "symmetry": "A2g", "allowed_in": "neither Raman nor infrared", "gruneisen_parameter": 1.22, "slope_cm-1_per_GPa": 7.3, "kinetic_energy_and_motion": "B 100%; stretches B–B"}, {"frequency_cm-1": 1089, "symmetry": "A1g", "allowed_in": "Raman", "gruneisen_parameter": 1.3, "slope_cm-1_per_GPa": 7.8, "kinetic_energy_and_motion": "B 100%; stretches B–B"}, {"frequency_cm-1": 1092, "symmetry": "Eu", "allowed_in": "infrared", "gruneisen_parameter": 1.33, "slope_cm-1_per_GPa": 8.0, "kinetic_energy_and_motion": "B 100%; stretches B–B"}, {"frequency_cm-1": 1363, "symmetry": "A2g", "allowed_in": "neither Raman nor infrared", "gruneisen_parameter": 1.28, "slope_cm-1_per_GPa": 9.6, "kinetic_energy_and_motion": "B 100%; stretches B–B"}, {"frequency_cm-1": 1374, "symmetry": "A1g", "allowed_in": "Raman", "gruneisen_parameter": 1.25, "slope_cm-1_per_GPa": 9.5, "kinetic_energy_and_motion": "B 100%; stretches B–B"}], "bulk_modulus_GPa": 182, "percent_change_of_axes_for_1_percent_of_volume": {"a": 0.31, "c": 0.38}}, "structure": {"cell": {"a": 6.933, "c": 3.905}, "sites": [["Sc", "4g", 0.1791, 0.6791, 0], ["B", "4e", 0, 0, 0.2021], ["B", "4h", 0.4142, 0.9142, 0.5], ["B", "8j", 0.0378, 0.1783, 0.5]], "relaxed_in": "r²SCAN", "starting_structure": "a calculated one from the Alexandria database"}, "ground_state": {"method": "r²SCAN", "program": "dft", "energy_above_hull_meV_per_atom": 24, "magnetic_order": "none"}, "notes_on_the_results": {"notes": ["If it's really a metal, free electrons largely hide the infrared lines.", "A separate calculation of its harmonic spectrum, by frozen waves, found no imaginary mode at its own wavevectors."]}, "run_times": {"this_property": ["r²SCAN relaxation in a fixed cell, 5 runs (20 atoms, 450 k-points): from 16 s (3 steps) to 22 s (4 steps) on 16 vCPUs (Intel Xeon), summing to 92 s.", "r²SCAN DFPT Γ-point phonons with their ground state, 3 runs (20 atoms, 450 k-points): 10 to 12 min each on 16 vCPUs (Intel Xeon), summing to 32 min.", "Together these used 9.0 vCPU-hours."]}}